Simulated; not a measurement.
{"formula": "Y3Mg7Pt4", "space_group": "C2/m", "property": "optical response and colour of a metal", "method": {"name": "r²SCAN", "program": "dft", "known_error": "In our tests on 21 metals, its reflectance near 633 nm missed the measured one by 4 percentage points in the median, but by 19 to 28 in copper, TiN and AuAl₂, and in an earlier test by 38 in VN."}, "notes": ["The spectrum is that of independent particles, without local fields or spin–orbit coupling. The free electrons' damping isn't calculated, but taken as 0.1 eV. The transitions between bands are smeared by 0.1 eV, and their lifetimes, which would smooth peaks and dips, are left out.", "A reflectance is a flat surface's at normal incidence, and the colour is that of its mirror reflection in daylight. They and ε are means over polarisations. The film is free-standing and has that mean ε, and the sunlight is AM1.5G. The sphere is far smaller than the wavelength, and a value for a range is a mean over photon energy.", "The lowest plasmon is taken as the first energy at which ε₁ rises through zero with an ε₂ under 2, or under 5 if that zero is sharp. The strongest peak of energy loss can lie far higher. Over 8 eV ε₁ often grazes zero, so the plasmon can be many eV wide, and another zero could have counted. Its energy hasn't been tested against measurement."], "structure": {"cell": {"a": 15.96, "b": 4.221, "c": 10.423, "beta": 123.83}, "sites": [["Y", "2a", 0, 0, 0], ["Y", "4i", 0.3023, 0, 0.2845], ["Mg", "2c", 0, 0, 0.5], ["Mg", "4i", 0.1704, 0, 0.4314], ["Mg", "4i", 0.3207, 0, 0.9877], ["Mg", "4i", 0.4864, 0, 0.7064], ["Pt", "4i", 0.1106, 0, 0.8169], ["Pt", "4i", 0.3354, 0, 0.7427]], "relaxed_in": "r²SCAN", "starting_structure": "a calculated one from the Alexandria database"}, "values": {"unscreened_plasma_energy_of_free_electrons_eV": 3.82, "least_unscreened_plasma_energy_over_polarisations_eV": 3.05, "polarisation_of_plasmon_and_onset": "in the direction in which the crystal conducts best", "lowest_plasmon_eV": 12.36, "interband_onset_eV": null, "reflectance_percent": {"450 nm": 53, "550 nm": 63, "633 nm": 67, "650 nm": 67}, "permittivity_at_633_nm": {"ε1": -11, "ε2": 15}, "interband_ε2": {"0.5 eV": 88, "0.75 eV": 55, "1 eV": 41, "1.25 eV": 29, "1.5 eV": 22, "2 eV": 14, "3 eV": 7.4, "5 eV": 4.7}, "plasmonic_quality_−ε1/ε2_at_633_nm": 0.72, "colour_CIELAB": {"L*": 83, "a*": 1, "b*": 9, "C*": 9}, "sunlight_absorbed_by_an_opaque_piece_percent": 33, "daylight_through_a_10_nm_film_percent": 34, "width_of_hyperbolic_range_eV": 0.0, "absorption_of_a_small_sphere_in_water_um2_per_um3": {"400 to 700 nm": 25, "700 to 1350 nm": 4.6}, "mean_interband_ε2_from_800_to_2500_nm": 43}, "ground_state": {"method": "r²SCAN", "program": "dft", "energy_above_hull_meV_per_atom": 55, "magnetic_order": "none"}, "notes_on_the_results": {"notes": ["The free electrons' plasma energy is 3.82 eV (4.8 along b, 3.4 at 58° from a and 3.0 at 24° from c). The plasmon is given for light polarised in the direction in which the crystal conducts best. With the transitions between bands, the lowest plasmon lies at 12.36 eV, where that polarisation's ε₁ rises through zero and ε₂, with the free electrons' part, is 0.91.", "For light polarised in the direction in which the crystal conducts best, the ε₂ of the transitions between bands is already over 1 at 0.3 eV, the lowest energy that is looked at, so no onset is given. A clear window, in which it stays under 1 just above the plasmon, is looked for only where the plasmon lies under 5 eV.", "At 633 nm, depending on the polarisation, the reflectance runs from 64 to 70%, a contrast of 5 points by the unrounded values.", "The absorption of a small sphere of it in water has no strong, clear peak between 0.5 and 5 eV, but rises to 108 μm² per μm³ by 5 eV. The sphere's plasmon needs ε₁ near −3.5 and a small ε₂.", "From 3.59 eV to 3.72 eV, ε₁ is negative for one polarisation and positive for another. But to count as hyperbolic it has to be larger in size than ε₂ in both, and no such range is 0.05 eV wide. Within that stretch it comes nearest at 3.64 eV, where ε is −2.8 + 8.4i at 4° from a and 0.11 + 7.9i nearly perpendicular to the ab plane."]}, "run_times": {"this_property": ["r²SCAN single point with independent-particle optics (14 atoms, 240 k-points, 210 bands, k·p interpolation between the k-points): 41 s on 16 vCPUs (AMD EPYC)."]}}